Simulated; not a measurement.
{"series": "Ions by the loss of H from SiHF2X, in the gas", "what_changes": "the ligand X", "about": "These values are gathered from the members' own records, and the series may have further members that aren't given here. A pair of members is compared in the methods that have both. The methods disagree on it if two put it in opposite orders, each by more than any stated margin, and it's otherwise too close to tell if one is within that margin. Signs are counted likewise. A percentage is null where the mean size is within the margin. Agreement between methods doesn't show that they're right.", "quantities": [{"quantity": "the threshold at 0 K of dissociative attachment, with the electron on what is lost, in eV", "methods_and_checks": ["A threshold is the least energy that an electron has to bring for the parts at rest, with no barrier or resonance calculated, and a negative one means that the step gives out energy. Single points in PySCF, in a triple-zeta basis with diffuse functions (quadruple zeta for CCSD(T)), on ωB97X-D3(BJ) structures, with a shared spin–orbit shift and, unless the value is vertical, zero-point energy. A member may never have been made. Each ion has the lowest form that any start reached. Other isomers weren't searched for, and may lie lower. Thresholds of attachment aren't checked against measurements."], "members": [{"member": "e⁻ + SiHF2Cl → SiF2Cl + H⁻ (X = Cl)", "ωB97M-V": 3.39, "PBE0-D3(BJ)": 3.33, "r²SCAN-D4": 3.24, "B2GP-PLYP-D3(BJ)": 3.54, "CCSD(T)": 3.45}, {"member": "e⁻ + SiHF2Br → SiF2Br + H⁻ (X = Br)", "ωB97M-V": 3.32, "PBE0-D3(BJ)": 3.26, "r²SCAN-D4": 3.17, "B2GP-PLYP-D3(BJ)": 3.46, "CCSD(T)": 3.38}, {"member": "e⁻ + SiHF2I → SiF2I + H⁻ (X = I)", "ωB97M-V": 3.21, "PBE0-D3(BJ)": 3.16, "r²SCAN-D4": 3.07, "B2GP-PLYP-D3(BJ)": 3.36, "CCSD(T)": 3.27}], "agreement": {"margin": 0.05, "all methods": {"on_each_member's_sign": {"agree": 3, "disagree": 0}, "on_each_pair's_order": {"agree": 3, "disagree": 0}}, "PBE0-D3(BJ) against ωB97M-V": {"on_each_member's_sign": {"agree": 3, "disagree": 0}, "on_each_pair's_order": {"agree": 3, "disagree": 0}, "mean_difference": -0.0567, "mean_absolute_difference_as_percent_of_the_mean_size": 1.7, "mean_absolute_difference_in_changes_between_members_as_percent_of_their_mean_size": 5.6}, "r²SCAN-D4 against ωB97M-V": {"on_each_member's_sign": {"agree": 3, "disagree": 0}, "on_each_pair's_order": {"agree": 3, "disagree": 0}, "mean_difference": -0.147, "mean_absolute_difference_as_percent_of_the_mean_size": 4.4, "mean_absolute_difference_in_changes_between_members_as_percent_of_their_mean_size": 5.6}, "B2GP-PLYP-D3(BJ) against ωB97M-V": {"on_each_member's_sign": {"agree": 3, "disagree": 0}, "on_each_pair's_order": {"agree": 3, "disagree": 0}, "mean_difference": 0.147, "mean_absolute_difference_as_percent_of_the_mean_size": 4.4, "mean_absolute_difference_in_changes_between_members_as_percent_of_their_mean_size": 5.6}, "CCSD(T) against ωB97M-V": {"on_each_member's_sign": {"agree": 3, "disagree": 0}, "on_each_pair's_order": {"agree": 3, "disagree": 0}, "mean_difference": 0.06, "mean_absolute_difference_as_percent_of_the_mean_size": 1.8, "mean_absolute_difference_in_changes_between_members_as_percent_of_their_mean_size": 0.0}}}, {"quantity": "the threshold at 0 K of dissociative ionisation, in eV", "methods_and_checks": ["A threshold is the least energy that an electron has to bring for the parts at rest, with no barrier or resonance calculated, and a negative one means that the step gives out energy. Single points in PySCF, in a triple-zeta basis with diffuse functions (quadruple zeta for CCSD(T)), on ωB97X-D3(BJ) structures, with a shared spin–orbit shift and, unless the value is vertical, zero-point energy. A member may never have been made. Each ion has the lowest form that any start reached. Other isomers weren't searched for, and may lie lower. The check that follows covers only the members that are marked as within it. On 16 measured thresholds of dissociative ionisation (of halomethanes, three hydrides and three carbonyls), ωB97M-V is off by a mean of 0.25 eV (2.1%), which passes the limit of 3% that was set beforehand, as do its trends."], "members": [{"member": "e⁻ + SiHF2Cl → SiF2Cl⁺ + H + 2 e⁻ (X = Cl)", "ωB97M-V": 12.6, "PBE0-D3(BJ)": 12.59, "r²SCAN-D4": 12.6, "B2GP-PLYP-D3(BJ)": 12.59, "CCSD(T)": 12.69}, {"member": "e⁻ + SiHF2Br → SiF2Br⁺ + H + 2 e⁻ (X = Br)", "ωB97M-V": 12.38, "PBE0-D3(BJ)": 12.34, "r²SCAN-D4": 12.37, "B2GP-PLYP-D3(BJ)": 12.34, "CCSD(T)": 12.45}, {"member": "e⁻ + SiHF2I → SiF2I⁺ + H + 2 e⁻ (X = I)", "ωB97M-V": 12.03, "PBE0-D3(BJ)": 11.97, "r²SCAN-D4": 12.0, "B2GP-PLYP-D3(BJ)": 11.95, "CCSD(T)": 12.06}], "agreement": {"margin": 0.05, "all methods": {"on_each_member's_sign": {"agree": 3, "disagree": 0}, "on_each_pair's_order": {"agree": 3, "disagree": 0}}, "PBE0-D3(BJ) against ωB97M-V": {"on_each_member's_sign": {"agree": 3, "disagree": 0}, "on_each_pair's_order": {"agree": 3, "disagree": 0}, "mean_difference": -0.0367, "mean_absolute_difference_as_percent_of_the_mean_size": 0.3, "mean_absolute_difference_in_changes_between_members_as_percent_of_their_mean_size": 8.8}, "r²SCAN-D4 against ωB97M-V": {"on_each_member's_sign": {"agree": 3, "disagree": 0}, "on_each_pair's_order": {"agree": 3, "disagree": 0}, "mean_difference": -0.0133, "mean_absolute_difference_as_percent_of_the_mean_size": 0.1, "mean_absolute_difference_in_changes_between_members_as_percent_of_their_mean_size": 5.3}, "B2GP-PLYP-D3(BJ) against ωB97M-V": {"on_each_member's_sign": {"agree": 3, "disagree": 0}, "on_each_pair's_order": {"agree": 3, "disagree": 0}, "mean_difference": -0.0433, "mean_absolute_difference_as_percent_of_the_mean_size": 0.4, "mean_absolute_difference_in_changes_between_members_as_percent_of_their_mean_size": 12.3}, "CCSD(T) against ωB97M-V": {"on_each_member's_sign": {"agree": 3, "disagree": 0}, "on_each_pair's_order": {"agree": 3, "disagree": 0}, "mean_difference": 0.0633, "mean_absolute_difference_as_percent_of_the_mean_size": 0.5, "mean_absolute_difference_in_changes_between_members_as_percent_of_their_mean_size": 10.5}}}, {"quantity": "the threshold at 0 K of dissociative attachment, with the electron on what remains, in eV", "methods_and_checks": ["A threshold is the least energy that an electron has to bring for the parts at rest, with no barrier or resonance calculated, and a negative one means that the step gives out energy. Single points in PySCF, in a triple-zeta basis with diffuse functions (quadruple zeta for CCSD(T)), on ωB97X-D3(BJ) structures, with a shared spin–orbit shift and, unless the value is vertical, zero-point energy. A member may never have been made. Each ion has the lowest form that any start reached. Other isomers weren't searched for, and may lie lower. Thresholds of attachment aren't checked against measurements."], "members": [{"member": "e⁻ + SiHF2Cl → SiF2Cl⁻ + H (X = Cl)", "ωB97M-V": 1.39, "PBE0-D3(BJ)": 1.4, "r²SCAN-D4": 1.51, "B2GP-PLYP-D3(BJ)": 1.49, "CCSD(T)": 1.54}, {"member": "e⁻ + SiHF2Br → SiF2Br⁻ + H (X = Br)", "ωB97M-V": 1.2, "PBE0-D3(BJ)": 1.21, "r²SCAN-D4": 1.32, "B2GP-PLYP-D3(BJ)": 1.29, "CCSD(T)": 1.34}, {"member": "e⁻ + SiHF2I → SiF2I⁻ + H (X = I)", "ωB97M-V": 0.96, "PBE0-D3(BJ)": 0.98, "r²SCAN-D4": 1.08, "B2GP-PLYP-D3(BJ)": 1.07, "CCSD(T)": 1.12}], "agreement": {"margin": 0.05, "all methods": {"on_each_member's_sign": {"agree": 3, "disagree": 0}, "on_each_pair's_order": {"agree": 3, "disagree": 0}}, "PBE0-D3(BJ) against ωB97M-V": {"on_each_member's_sign": {"agree": 3, "disagree": 0}, "on_each_pair's_order": {"agree": 3, "disagree": 0}, "mean_difference": 0.0133, "mean_absolute_difference_as_percent_of_the_mean_size": 1.1, "mean_absolute_difference_in_changes_between_members_as_percent_of_their_mean_size": 2.3}, "r²SCAN-D4 against ωB97M-V": {"on_each_member's_sign": {"agree": 3, "disagree": 0}, "on_each_pair's_order": {"agree": 3, "disagree": 0}, "mean_difference": 0.12, "mean_absolute_difference_as_percent_of_the_mean_size": 10.1, "mean_absolute_difference_in_changes_between_members_as_percent_of_their_mean_size": 0.0}, "B2GP-PLYP-D3(BJ) against ωB97M-V": {"on_each_member's_sign": {"agree": 3, "disagree": 0}, "on_each_pair's_order": {"agree": 3, "disagree": 0}, "mean_difference": 0.1, "mean_absolute_difference_as_percent_of_the_mean_size": 8.5, "mean_absolute_difference_in_changes_between_members_as_percent_of_their_mean_size": 4.7}, "CCSD(T) against ωB97M-V": {"on_each_member's_sign": {"agree": 3, "disagree": 0}, "on_each_pair's_order": {"agree": 3, "disagree": 0}, "mean_difference": 0.15, "mean_absolute_difference_as_percent_of_the_mean_size": 12.7, "mean_absolute_difference_in_changes_between_members_as_percent_of_their_mean_size": 4.7}}}]}